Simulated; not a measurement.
{"material": "amorphous SiO₂/largely crystalline HfO₂ with an oxide layer of 75% La and 25% Al", "family": "dipole layers between amorphous silica and largely crystalline hafnia", "design": {"dopant": "La", "codopant": "Al", "share": 25}, "added_cations_1e14_per_cm2": {"Al": 1.81, "La": 5.44}, "method": "Learned potentials made this structure. NEP89 quenched the two films, and PET-MAD relaxed them, and then, with every mass set to 25 u, melted the middle of the stack at 5000 K, held it at 3200 K for 4.5 ps, cooled it to 1400 K in 9 ps and then to 100 K, and relaxed it. r²SCAN at 500 eV (PAW, Γ point, dipole correction) then relaxed it for up to 12 steps, towards 0.12 eV/Å. Atoms tagged 0 stayed where the potentials put them, and those tagged 2 moved as one body. The undoped stacks' and crystalline oxides' values were calculated beforehand in the DFT code, with the same PAW files. A threshold shift is the vacuum step of a blank, which is the same stack with a layer of HfO₂, less this stack's.", "check_against_measurements": "This method missed its check: for six elements, differences between mean shifts were 0.32 V off, where 0.25 was allowed and predicting no change gives 0.44. That supports a large change's direction, and not its size. The other quantities are unchecked. Measured with Al alone, in other stacks: +40 mV for each 10¹⁴/cm² (Suarez-Segovia et al., IEEE Electron Device Letters), and +0.12 V for 0.56 nm of its oxide (Zheng et al., IEEE Transactions on Electron Devices, 2022).", "limits": "There is no silicon channel, gate metal or fixed charge, and the layer was put at the interface by hand. The potentials have no explicit long-range electrostatics. PET-MAD's energies favour large dipoles more than r²SCAN's do, so it probably exaggerates differences between layers. The slab's free faces can set its gap. The melt's height is fixed by an assumed volume for each oxide, which the added thickness mostly repeats.", "note": "This is one small glass. Its step scatters from glass to glass by 0.6 to 1.2 V, depending on the layer, so only the mean of many is a prediction. A state's shares are as the DFT code divides it among the atoms, and another division would give other shares.", "zero_of_the_shifts": "The blank only adds HfO₂ to HfO₂, which should shift nothing, yet its vacuum step lies 0.26 ± 0.05 V from that of the stack with no layer, for an unknown cause. So the zero of these shifts is unsure by about that much, and those from the blank were mostly more negative than the measured ones.", "threshold_shift_of_all_cells_V": {"mean": -0.486, "standard_error": 0.073, "cells": 128, "mean_from_the_stack_with_no_layer": -0.221}, "r2SCAN": {"vacuum_step_hafnia_less_silica_eV": 0.024, "slab_gap_eV": 3.248, "highest_filled_state_shares": {"O": 0.95, "Si": 0.0, "Hf": 0.03, "La": 0.02, "Al": 0.0}, "lowest_empty_state_shares": {"O": 0.56, "Si": 0.42, "Hf": 0.0, "La": 0.0, "Al": 0.01}, "threshold_shift_V": -1.668, "largest_force_left_eV_per_angstrom": 0.095, "dopants": {"Al": {"effective_coordination_number": 4.31, "oxygen_bond_angstrom": 1.793, "share_of_its_oxygens_on_Si": 0.44, "share_of_its_oxygens_on_Hf": 0.56}, "La": {"effective_coordination_number": 5.55, "oxygen_bond_angstrom": 2.448, "share_of_its_oxygens_on_Si": 0.41, "share_of_its_oxygens_on_Hf": 0.63}}, "Si_O_Si_bridges": 41, "oxygens_on_one_Si": 13, "O_O_bonds": 0}, "structure_from_the_learned_potentials": {"cell_angstrom": [10.5, 10.5, 29.0], "elements": "O Si Si O O Si Si O O Si O O Si O O O O O Si O O O O O O O O O Si O O Si O O O Si Si O O O Si O O O Si O O Si O O Si Si Si O Si O O O O Si O O Si Si Si O Si Si O O O O O O Hf O Hf Hf O O O O Hf Hf O Hf O O O O O O Hf Hf O O Hf Hf O O Hf O O Hf Hf O O O O Hf Hf O O Hf O O Hf O O O O O Hf O O Hf O Hf O Hf O O O O Hf O O O Hf O O O O Hf O La O Al La O O O O Al La O O O La O La O La O", "tags": "01110100000101101000111101010101000000001111011110100011100101011101100111221122212122111222121122112212222111121121112212121211122222121122112111111111111111111111", "positions_angstrom": [[0.079, 10.281, 7.511], [7.561, 0.499, 13.232], [5.681, 5.799, 10.127], [0.787, 3.672, 9.661], [1.404, 2.57, 7.307], [7.091, 3.091, 8.988], [5.028, 10.358, 6.875], [2.867, 2.865, 5.197], [10.083, 4.404, 7.531], [9.795, 4.608, 5.919], [2.537, 8.238, 8.279], [10.05, 2.439, 11.65], [1.362, 2.436, 5.686], [0.873, 0.095, 12.215], [6.426, 1.731, 9.584], [9.0, 10.304, 5.352], [6.483, 7.141, 9.6], [5.268, 10.115, 8.454], [1.043, 3.939, 8.107], [8.203, 4.44, 5.568], [8.565, 9.104, 8.84], [4.564, 5.04, 14.1], [8.1, 1.488, 14.356], [0.872, 7.269, 10.301], [4.459, 1.349, 6.572], [5.928, 7.242, 13.91], [0.972, 0.906, 5.295], [9.757, 6.491, 15.336], [0.024, 10.211, 5.873], [9.612, 5.021, 11.16], [4.045, 9.175, 6.342], [4.61, 1.092, 12.426], [6.815, 3.069, 7.351], [0.403, 8.743, 5.352], [2.076, 5.134, 7.712], [9.358, 0.05, 8.563], [3.682, 5.298, 7.934], [0.218, 3.483, 5.159], [10.279, 6.094, 5.469], [7.656, 1.917, 5.232], [4.748, 6.367, 13.173], [0.353, 8.68, 14.949], [8.617, 7.673, 10.971], [8.473, 7.915, 13.659], [0.621, 7.326, 6.092], [4.166, 5.587, 9.459], [6.309, 1.257, 12.49], [5.728, 0.28, 9.874], [6.687, 9.621, 10.517], [2.228, 7.192, 5.882], [7.096, 8.181, 14.425], [4.264, 2.882, 6.043], [7.805, 0.562, 6.097], [8.265, 0.832, 7.642], [10.112, 0.786, 11.553], [6.44, 4.426, 9.668], [5.505, 5.794, 11.754], [6.435, 10.212, 6.093], [4.238, 3.925, 7.3], [9.957, 7.58, 14.153], [4.31, 6.599, 7.18], [0.266, 7.096, 12.856], [3.308, 7.849, 6.89], [9.853, 3.588, 10.504], [1.202, 7.63, 8.856], [9.985, 0.593, 9.91], [7.058, 3.302, 5.78], [7.592, 8.359, 9.974], [8.642, 3.137, 9.491], [5.545, 3.432, 5.163], [0.199, 7.421, 7.677], [4.476, 0.53, 10.868], [1.92, 1.427, 15.382], [4.429, 3.907, 20.238], [4.222, 3.84, 22.316], [0.34, 3.843, 23.79], [3.344, 8.511, 18.117], [5.203, 5.709, 19.641], [5.637, 5.595, 21.833], [3.108, 5.59, 22.028], [2.782, 0.339, 23.838], [0.77, 1.373, 17.926], [6.885, 2.089, 23.416], [0.75, 7.179, 16.711], [8.359, 5.59, 22.028], [6.886, 9.089, 23.416], [4.444, 0.151, 20.258], [5.385, 8.926, 18.054], [9.941, 8.504, 17.65], [8.031, 7.339, 23.84], [5.591, 3.843, 23.788], [5.634, 2.093, 21.83], [0.944, 2.235, 19.714], [1.637, 9.088, 23.417], [7.593, 4.543, 15.397], [1.468, 4.089, 19.045], [1.636, 5.589, 23.418], [4.223, 7.34, 22.317], [2.84, 1.885, 19.336], [1.526, 6.522, 18.539], [1.636, 2.089, 23.416], [0.34, 0.343, 23.789], [9.451, 5.883, 17.859], [9.473, 3.84, 22.316], [9.472, 7.342, 22.316], [0.34, 7.345, 23.792], [0.386, 2.094, 21.832], [1.204, 5.197, 16.342], [9.763, 0.587, 20.038], [8.036, 7.459, 17.777], [0.041, 5.498, 19.568], [3.109, 9.089, 22.028], [9.234, 3.049, 17.362], [9.499, 4.494, 16.033], [8.032, 0.339, 23.838], [3.462, 10.178, 17.005], [2.761, 1.507, 17.266], [9.683, 3.636, 20.118], [2.781, 7.337, 23.84], [3.108, 2.092, 22.027], [4.476, 7.502, 20.126], [8.358, 9.091, 22.028], [10.381, 9.156, 19.534], [2.782, 3.839, 23.841], [9.851, 7.308, 20.232], [9.472, 0.341, 22.315], [1.771, 9.237, 19.126], [5.047, 2.025, 19.67], [6.816, 0.763, 19.72], [4.221, 0.341, 22.315], [5.59, 0.344, 23.789], [0.387, 5.595, 21.833], [8.358, 2.091, 22.026], [5.59, 7.343, 23.791], [6.077, 9.418, 19.829], [0.386, 9.093, 21.832], [3.112, 3.505, 16.71], [10.44, 3.27, 14.832], [6.887, 5.589, 23.417], [5.637, 9.093, 21.833], [7.974, 0.78, 17.282], [6.692, 3.226, 18.907], [8.032, 3.839, 23.84], [8.248, 1.983, 18.838], [7.258, 8.175, 16.039], [6.41, 3.539, 13.507], [7.892, 8.714, 19.263], [9.986, 6.705, 11.341], [5.663, 4.033, 16.783], [2.597, 7.782, 16.439], [6.825, 9.749, 14.02], [4.102, 10.496, 13.472], [6.733, 6.101, 18.472], [2.397, 4.896, 17.696], [5.904, 0.264, 16.255], [8.737, 0.152, 12.187], [3.468, 7.258, 12.895], [4.095, 2.58, 12.699], [9.994, 1.177, 15.835], [4.87, 1.798, 17.691], [2.363, 3.434, 14.448], [5.552, 2.426, 15.205], [2.292, 9.152, 13.471], [4.025, 5.599, 18.039]]}, "structure_after_r2SCAN": {"cell_angstrom": [10.5, 10.5, 29.0], "elements": "O Si Si O O Si Si O O Si O O Si O O O O O Si O O O O O O O O O Si O O Si O O O Si Si O O O Si O O O Si O O Si O O Si Si Si O Si O O O O Si O O Si Si Si O Si Si O O O O O O Hf O Hf Hf O O O O Hf Hf O Hf O O O O O O Hf Hf O O Hf Hf O O Hf O O Hf Hf O O O O Hf Hf O O Hf O O Hf O O O O O Hf O O Hf O Hf O Hf O O O O Hf O O O Hf O O O O Hf O La O Al La O O O O Al La O O O La O La O La O", "tags": "01110100000101101000111101010101000000001111011110100011100101011101100111221122212122111222121122112212222111121121112212121211122222121122112111111111111111111111", "positions_angstrom": [[0.079, 10.281, 7.511], [7.555, 0.826, 13.047], [5.686, 5.864, 10.072], [0.8, 3.703, 9.66], [1.404, 2.57, 7.307], [7.093, 3.115, 8.988], [5.028, 10.358, 6.875], [2.867, 2.865, 5.197], [10.083, 4.404, 7.531], [9.795, 4.608, 5.919], [2.537, 8.238, 8.279], [10.112, 2.47, 11.613], [1.362, 2.436, 5.686], [0.879, 0.122, 12.199], [6.419, 1.748, 9.528], [9.0, 10.304, 5.352], [6.447, 7.195, 9.471], [5.268, 10.115, 8.454], [1.043, 3.939, 8.107], [8.203, 4.44, 5.568], [8.544, 9.127, 8.83], [4.617, 5.37, 14.045], [8.137, 1.905, 14.059], [0.827, 7.278, 10.292], [4.459, 1.349, 6.572], [5.88, 7.643, 13.726], [0.972, 0.906, 5.295], [9.542, 7.006, 15.323], [0.024, 10.211, 5.873], [9.587, 5.031, 11.14], [4.045, 9.175, 6.342], [4.608, 1.397, 12.31], [6.815, 3.069, 7.351], [0.403, 8.743, 5.352], [2.076, 5.134, 7.712], [9.358, 0.05, 8.563], [3.682, 5.298, 7.934], [0.218, 3.483, 5.159], [10.279, 6.094, 5.469], [7.656, 1.917, 5.232], [4.747, 6.66, 13.068], [0.276, 9.034, 14.715], [8.547, 7.628, 10.899], [8.403, 8.296, 13.457], [0.621, 7.326, 6.092], [4.171, 5.582, 9.449], [6.308, 1.574, 12.284], [5.705, 0.316, 9.866], [6.65, 9.644, 10.513], [2.228, 7.192, 5.882], [7.05, 8.572, 14.263], [4.264, 2.882, 6.043], [7.805, 0.562, 6.097], [8.265, 0.832, 7.642], [10.15, 0.826, 11.509], [6.466, 4.471, 9.675], [5.521, 5.989, 11.689], [6.435, 10.212, 6.093], [4.238, 3.925, 7.3], [9.849, 7.906, 14.004], [4.31, 6.599, 7.18], [0.129, 7.12, 12.857], [3.308, 7.849, 6.89], [9.863, 3.607, 10.488], [1.19, 7.658, 8.865], [10.048, 0.602, 9.87], [7.058, 3.302, 5.78], [7.546, 8.386, 9.935], [8.645, 3.137, 9.486], [5.545, 3.432, 5.163], [0.199, 7.421, 7.677], [4.445, 0.642, 10.828], [1.909, 1.886, 15.178], [4.467, 4.459, 20.001], [4.273, 4.406, 22.09], [0.391, 4.409, 23.564], [3.311, 8.94, 17.842], [5.218, 6.242, 19.398], [5.689, 6.161, 21.607], [3.159, 6.156, 21.802], [2.833, 0.905, 23.613], [0.783, 1.823, 17.718], [6.937, 2.655, 23.19], [0.698, 7.684, 16.505], [8.41, 6.156, 21.802], [6.938, 9.655, 23.19], [4.438, 0.697, 20.032], [5.308, 9.417, 17.812], [9.937, 9.036, 17.457], [8.082, 7.905, 23.614], [5.642, 4.409, 23.562], [5.686, 2.659, 21.605], [0.928, 2.798, 19.463], [1.688, 9.654, 23.192], [7.615, 4.908, 15.181], [1.479, 4.637, 18.757], [1.688, 6.155, 23.193], [4.274, 7.906, 22.091], [2.827, 2.446, 19.129], [1.617, 7.1, 18.28], [1.688, 2.655, 23.19], [0.392, 0.909, 23.564], [9.511, 6.371, 17.724], [9.525, 4.406, 22.09], [9.524, 7.908, 22.09], [0.391, 7.911, 23.566], [0.437, 2.66, 21.607], [1.184, 5.731, 16.094], [9.772, 1.136, 19.816], [8.065, 7.909, 17.576], [0.125, 6.052, 19.394], [3.16, 9.655, 21.802], [9.304, 3.514, 17.191], [9.514, 4.953, 15.87], [8.083, 0.905, 23.613], [3.414, 10.641, 16.733], [2.752, 1.976, 17.069], [9.751, 4.233, 19.929], [2.832, 7.903, 23.615], [3.159, 2.658, 21.801], [4.515, 8.043, 19.899], [8.41, 9.657, 21.802], [10.434, 9.713, 19.317], [2.834, 4.405, 23.616], [9.912, 7.881, 20.005], [9.523, 0.907, 22.089], [1.812, 9.749, 18.882], [5.052, 2.554, 19.446], [6.805, 1.244, 19.475], [4.273, 0.907, 22.089], [5.641, 0.91, 23.563], [0.439, 6.161, 21.608], [8.41, 2.657, 21.8], [5.641, 7.909, 23.566], [6.023, 9.902, 19.587], [0.438, 9.659, 21.606], [3.09, 3.995, 16.485], [10.443, 3.77, 14.626], [6.938, 6.155, 23.192], [5.688, 9.659, 21.607], [7.966, 1.274, 17.025], [6.703, 3.702, 18.645], [8.084, 4.405, 23.615], [8.228, 2.431, 18.6], [7.188, 8.583, 15.868], [6.519, 3.866, 13.331], [7.811, 9.148, 19.048], [9.936, 6.719, 11.321], [5.632, 4.513, 16.542], [2.546, 8.31, 16.079], [6.798, 10.143, 13.884], [4.176, 10.887, 13.477], [6.741, 6.545, 18.207], [2.407, 5.426, 17.426], [5.846, 0.702, 16.042], [8.702, 0.289, 12.055], [3.435, 7.497, 12.78], [4.045, 2.882, 12.464], [9.999, 1.671, 15.622], [4.84, 2.279, 17.474], [2.393, 3.86, 14.213], [5.563, 2.824, 14.984], [2.44, 9.438, 13.654], [4.028, 6.149, 17.783]]}, "run_times": ["melt and quench of 2 cells with the learned potential PET-MAD, 64 runs (164 atoms): 2,437 to 4,564 s each on 4 vCPUs (AMD EPYC, Intel Xeon).", "r²SCAN relaxation, 128 runs (164 atoms): 139 to 1,220 s each on 16 vCPUs (AMD EPYC, Intel Xeon).", "HSE06 single point, 4 runs (164 atoms): 522 to 1,167 s each on 16 vCPUs (AMD EPYC, Intel Xeon)."]}